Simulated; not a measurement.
{"formula": "BaAuS6", "space_group": "P-1", "property": "lattice thermal conductivity", "of": {"temperature_K": 600}, "method": {"name": "the phonons' Boltzmann equation by relaxation times, with three-phonon and isotope scattering but none by electrons or spins, and wave-like tunnelling between branches, on forces from r²SCAN+rVV10", "program": "The DFT code and phono3py 4.13, with our own scripts for the force constants", "known_error": "In our tests near 300 K, some in PBEsol, crystals that were too anharmonic for this method or had imaginary modes came out at 0.3 to 4 times the measured value."}, "notes": ["The crystal is taken as perfectly ordered, and any mixing of its elements on one kind of site, as in a solid solution, would usually lower the conductivity, and greatly if their masses differ widely.", "An element's sites are numbered in the order in which the structure lists them.", "The supercells' electrons are smeared by 0.2 eV, which weakens any anomaly that comes from the Fermi surface.", "Wavevectors q are in the reciprocal axes of the conventional cell.", "The values leave out spin–orbit coupling.", "The remaining notes are on the crystal's structure and ground state.", "r²SCAN+rVV10 can choose the wrong magnetic order, or give one to a crystal that really has none."], "caution": "Some of these results are doubtful; see the notes after them.", "values": {"conductivity_W_per_m_K": null}, "structure": {"cell": {"a": 5.642, "b": 6.022, "c": 6.286, "alpha": 108.86, "beta": 104.1, "gamma": 92.04}, "sites": [["Ba", "1a", 0, 0, 0], ["Au", "1e", 0.5, 0.5, 0], ["S", "2i", 0.1504, 0.561, 0.1517], ["S", "2i", 0.2813, 0.1584, 0.6624], ["S", "2i", 0.4134, 0.8661, 0.7003]], "relaxed_in": "r²SCAN+rVV10", "starting_structure": "a calculated one from the Alexandria database"}, "ground_state": {"method": "r²SCAN+rVV10", "program": "dft", "energy_above_hull_meV_per_atom": 97, "magnetic_order": "antiferromagnetic"}, "notes_on_the_results": {"notes": ["The conductivity isn't settled, since the fitted force constants give imaginary phonons, among them one of 39i cm⁻¹ at q = (0, 0, 1/2) (in the Brillouin zone of P-1), with 44% of its kinetic energy on S (16% on S3 and 16% on S2), 32% on Au and 24% on Ba, so the crystal may be unstable at 0 K in this method, though the error from the fit or the k-points can be as large in a soft mode.", "With the imaginary modes simply left out, phono3py gives 0.47 W/(m K) at 600 K, as a mean over directions, with principal values from 0.32 to 0.59. That is by relaxation times and tunnelling, and without four-phonon scattering. It may be far off, and counts as no value. In our test in DFT, five real crystals with modes of up to 110i cm⁻¹ came out at 0.3 to 1.9 times their measured conductivities.", "The forces are those of the antiferromagnetic state that was calculated, at 0 K. Heat that the spins carry is left out, and so is their scattering of phonons. That scattering would lower the lattice's part, above all where the spins are disordered. In r²SCAN+rVV10 the crystal has no gap, or one of under 0.1 eV. Heat that electrons carry, which is most of a good metal's, is left out, and so is their scattering of phonons. In our test, InAs, InSb and black phosphorus, whose calculated gaps are under 0.1 eV, came within 13% of their measured conductivities. Cu, TiC and θ-TaN came within 15% of the lattice's part in published calculations that have that scattering, but W was 4 times as high. Al was about 2 to 3.5 times as high as published even without it. TiN, HfN, TaC and NbC, which were checked for their high values, were 4 to 9 times as high as published lattice parts.", "A separate calculation of its harmonic spectrum, by frozen waves, found no imaginary mode at its own wavevectors.", "The remaining notes are on the crystal's structure and ground state.", "Only some starts reach its moments, and DFT often gives such a metal moments that the real one lacks, so this one's may not be real.", "In r²SCAN+rVV10, a gap as narrow as this crystal's is often half the real one, or less."]}, "run_times": {"this_property": ["Drawing of randomly displaced supercells: 2 s on 4 vCPUs (AMD EPYC).", "r²SCAN+rVV10 single point, 90 runs (spin-polarised): from 28 s (48 atoms, 16 k-points) to 12 min (80 atoms, 36 k-points) on 16 vCPUs, summing to 4.4 h.", "phono3py, harmonic phonons, after a fit of force constants to given forces (8 atoms, 1,331 q-points): 83 s on 16 vCPUs (AMD EPYC).", "phono3py, phonon Boltzmann transport by relaxation times with three-phonon scattering, after a fit of force constants to given forces (8 atoms, 1,331 q-points): 4.6 min on 16 vCPUs (AMD EPYC).", "Together these used 72 vCPU-hours."]}}